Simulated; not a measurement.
{"formula": "PdCr2Te4", "space_group": "Fd-3m", "property": "relaxed structure and formation energy", "method": {"name": "r²SCAN+rVV10", "program": "dft"}, "notes": ["A learned potential took the relaxation's first steps, and DFT finished it. No distortion of lower symmetry was looked for, except any that an order of spins or orbitals brings, so the crystal may be unstable against one.", "The values with spin–orbit coupling rest on a further run, with no atom moved and the spins started along c. All the others leave it out.", "The hull is built from a list of measured and predicted phases of these elements, in the same method. Most of those were relaxed by a learned potential and then loosely by DFT, which in a few left the potential's cell as it was.", "In our tests the cohesive energies of 22 transition metals missed by 0.4 eV per atom on average, and a compound carries its elements' errors in proportion.", "The states at the Fermi level are averaged over about 0.1 eV.", "Our list of phases has no other structure of this formula, so none was compared.", "r²SCAN+rVV10 can give a metal moments that are too large, or that the real one lacks, and can choose the wrong order."], "structure": {"origin_choice": 2, "cell": {"a": 11.232}, "sites": [["Pd", "8a", 0.125, 0.125, 0.125], ["Cr", "16d", 0.5, 0.5, 0.5], ["Te", "32e", 0.2587, 0.2587, 0.2587]], "relaxed_in": "r²SCAN+rVV10", "before_relaxation": {"source": "a calculated one from the Alexandria database", "space_group": "I4_1/amd", "origin_choice": 2, "cell": {"a": 8.005, "c": 11.216}, "sites": [["Pd", "4a", 0, 0.75, 0.125], ["Cr", "8d", 0, 0, 0.5], ["Te", "16h", 0, 0.0205, 0.2581]]}}, "values": {"formation_energy_eV_per_atom": -0.374, "energy_above_hull_meV_per_atom": 57, "cohesive_energy_eV_per_atom": 3.51, "band_gap_eV": 0.0, "states_at_fermi_level_per_eV_per_atom": 0.45, "unenhanced_sommerfeld_coefficient_mJ_per_K2_per_mol_of_atoms": 1.07, "density_g_per_cm3": 6.76, "volume_Å3_per_atom": 25.31, "magnetic_order": "ferromagnetic", "kind_of_order_is_decided_in_this_method": true, "net_moment_μB_per_formula_unit": 5.55, "formation_energy_with_spin_orbit_eV_per_atom": -0.368, "band_gap_with_spin_orbit_eV": 0.0, "dimensions_of_bonding": 3, "is_polar": false, "nearest_neighbours_Å": {"Pd–Te": 2.6, "Cr–Te": 2.71}, "neighbours": {"Pd": "4 Te at 2.60 Å [PdTe₄ tetrahedron]", "Cr": "6 Te at 2.71 Å [CrTe₆ octahedron, angles 86 to 94°]", "Te": "1 Pd at 2.60 Å and 3 Cr at 2.71 Å"}, "shortest_distances_of_other_pairs_Å": {"Cr–Cr": 3.97}, "lowest_mixture_of_other_formulas": [{"formula": "Cr2Te3", "space_group": "P-31c", "share_of_atoms": 0.714, "formation_energy_eV_per_atom": -0.454, "structure_is_from": "the Materials Project"}, {"formula": "Pd3Te2", "space_group": "R32", "share_of_atoms": 0.179, "formation_energy_eV_per_atom": -0.389, "structure_is_from": "OQMD"}, {"formula": "PdTe2", "space_group": "P-3m1", "share_of_atoms": 0.107, "formation_energy_eV_per_atom": -0.349, "structure_is_from": "the Materials Project"}], "energy_above_that_mixture_meV_per_atom": 57}, "notes_on_the_results": {"notes": ["The crystal's relaxation began in space group I4_1/amd with 14 atoms in the primitive cell, and ended within 0.03 Å of the higher symmetry of space group Fd-3m.", "Through its 4 Te, Pd shares corners with 12 Cr. Through its 6 Te, Cr shares edges with 6 Cr, and corners with 6 Pd.", "The formation energy is relative to fcc Pd (ferromagnetic in r²SCAN+rVV10, unlike the real metal; the moments lower that metal by about 10 meV per Pd atom), antiferromagnetic bcc Cr and trigonal Te."], "on_the_method": {"known_error": "On compounds with a large volume per atom in our tests, it missed measured formation enthalpies by 0.06 eV per atom and volumes by 1.7% on average. Its competing phases and elements may have used any of our builds. Put on one zero, their energies agreed within 0.13 meV per atom in nine of ten, but about one magnetic run in fifty ended in another state."}}, "run_times": {"relaxation_and_ground_state": ["The learned potential PET-OMat, first guess at the structure, which DFT may not use (14 atoms): 9 s on 4 vCPUs (Intel Xeon).", "r²SCAN+rVV10 single point (14 atoms, 3×3×3 k-mesh, spin-polarised): 17 s on 4 vCPUs (AMD EPYC).", "r²SCAN+rVV10 single point, 7 runs (spin-polarised): from 6 s (14 atoms, 5×5×5 k-mesh, light settings) to 61 s (28 atoms, 64 k-points, light settings) on 16 vCPUs, summing to 3.5 min.", "r²SCAN+rVV10 relaxation, 3 runs (spin-polarised): from 19 s (14 atoms, 5×5×5 k-mesh, 6 steps) to 2.2 min (28 atoms, 64 k-points, 7 steps) on 16 vCPUs (AMD EPYC), summing to 2.9 min.", "r²SCAN+rVV10 single point with band energies (14 atoms, 245 k-points, bands at 70 k-points, spin-polarised): 45 s on 16 vCPUs (Intel Xeon).", "r²SCAN+rVV10 single point with density of states (14 atoms, 75 k-points, 600-point k-mesh for the density of states, spin-polarised): 17 s on 16 vCPUs (AMD EPYC).", "r²SCAN+rVV10+SOC single point with density of states (14 atoms, 75 k-points, 600-point k-mesh for the density of states): 70 s on 16 vCPUs (Intel Xeon).", "Together these used 2.3 vCPU-hours."]}}